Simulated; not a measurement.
{"formula": "Ag2PbCl4", "space_group": "C2/m", "property": "effective masses", "method": {"name": "r²SCAN+rVV10 without spin–orbit coupling or phonons, as the bare bands' conductivity masses, averaged over each edge's carriers at 300 K", "program": "The DFT code and BoltzTraP2 26.3.1", "known_error": "Without spin–orbit coupling, masses in compounds of Tl, Pb, Bi, Po or At can be far off, and in our tests on two lead chalcogenides were about four times the measured ones or more."}, "notes": ["A carrier's mass is the harmonic mean over directions.", "The distance to the next band is the least at one k-point, among the states within 0.1 eV of the edge.", "Spin–orbit coupling on its heavy atoms can change the masses markedly.", "Coordinates of k are in the reciprocal axes of the conventional cell.", "The remaining notes are on the crystal's structure and ground state.", "r²SCAN+rVV10 puts Cu's and Ag's filled d levels too high, so such a compound's gap is typically 1 to 2 eV too narrow, and can close.", "With spin–orbit coupling a gap in r²SCAN+rVV10 is usually too narrow, so it needn't be nearer the real one than the gap without."], "values": {"electron_mass_mₑ": 0.86, "electron_masses_by_direction_mₑ": {"along b": 0.54, "at 2° from c": 1.2, "at 2° from the normal to the bc plane": 1.2}, "electron_density_of_states_mass_mₑ": 1.3, "effective_density_of_conduction_states_at_300_K_per_cm3": 3.8e+19, "conduction_bottom_at": "near k = (0.31, 0, 0.05)", "distance_to_the_next_conduction_band_eV": 0.26, "hole_mass_mₑ": 1.7, "hole_masses_by_direction_mₑ": {"at 11° from the normal to the ab plane": 0.91, "along b": 2.8, "at 11° from a": 3.5}, "hole_density_of_states_mass_mₑ": 2.0, "effective_density_of_valence_states_at_300_K_per_cm3": 7.2e+19, "valence_top_at": "zone-boundary point k = (0, 0, 0.5)", "distance_to_the_next_valence_band_eV": 0.18}, "structure": {"cell": {"a": 11.533, "b": 4.354, "c": 7.612, "beta": 102.88}, "sites": [["Ag", "4i", 0.3726, 0, 0.442], ["Pb", "2a", 0, 0, 0], ["Cl", "4i", 0.123, 0, 0.3772], ["Cl", "4i", 0.3675, 0, 0.1101]], "relaxed_in": "r²SCAN+rVV10", "starting_structure": "a calculated one from the Alexandria database"}, "ground_state": {"method": "r²SCAN+rVV10", "program": "dft", "energy_above_hull_meV_per_atom": 62, "magnetic_order": "none"}, "run_times": {"this_property": ["r²SCAN+rVV10 single point with band energies, 2 runs (7 atoms, 60 k-points): 7 s (bands at 1 k-point) and 13 s (bands at 86 k-points) on 4 vCPUs (Intel Xeon).", "r²SCAN+rVV10 single point with band energies, 4 runs (7 atoms, 60 k-points): from 8 s (bands at 320 k-points) to 10 s (bands at 260 k-points) on 16 vCPUs, summing to 37 s.", "BoltzTraP2, band interpolation and Boltzmann transport (7 atoms, 6 bands, 592 irreducible k-points): 7 s on 4 vCPUs (AMD EPYC).", "Together these used 12 vCPU-minutes."]}}